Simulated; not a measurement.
{"formula": "Ca2Nb2O7", "space_group": "P2_1", "property": "Raman spectrum", "method": {"name": "harmonic modes at Γ, from force constants, Born charges and Raman tensors by perturbation theory in r²SCAN, with Placzek's formula for a powder's areas at 532 nm and 300 K, off resonance", "program": "The DFT code, with our own scripts for the modes, their symmetries and their areas", "known_error": "In our tests on 40 insulators, half of 110 measured Raman lines were met within 1.4%, and nine in ten within 7%; the line of largest area was the one that is measured strongest in 8 of 10 crystals (whose spectra we took from memory), and no efficiency was set against a measured one."}, "notes": ["Strongest means of largest area. Widths aren't calculated, and a narrow line may stand taller.", "Only a few kinds of bond are examined in naming a mode's motion, so it may also stretch others.", "Stability away from Γ wasn't calculated.", "The remaining notes are on the crystal's structure and ground state.", "In a wide-gap oxide of Ti, V, Nb, Ta, Mo or W, the gap in r²SCAN is typically 0 to 15% below the measured edge of absorption, by our tests."], "values": {"lines_allowed_by_symmetry": 129, "strongest_line_cm-1": 75, "strongest_line_percent_of_area": 9, "strongest_line_efficiency_1e-9_per_cm_per_sr": 200, "total_efficiency_1e-9_per_cm_per_sr": 2100, "lines": [{"frequency_cm-1": 60, "symmetry": "B", "area_percent_of_strongest": 26, "kinetic_energy_and_motion": "Nb 45%, Ca 29%, O 26%"}, {"frequency_cm-1": 70, "symmetry": "A", "area_percent_of_strongest": 48, "kinetic_energy_and_motion": "Nb 72%, Ca 16%"}, {"frequency_cm-1": 75, "symmetry": "A", "area_percent_of_strongest": 100, "kinetic_energy_and_motion": "Nb 35%, Ca 33%, O 31%"}, {"frequency_cm-1": 82, "symmetry": "B", "area_percent_of_strongest": 8, "kinetic_energy_and_motion": "Nb 72%"}, {"frequency_cm-1": 99, "symmetry": "B", "area_percent_of_strongest": 2, "kinetic_energy_and_motion": "Ca 48%, Nb 33%, O 19%"}, {"frequency_cm-1": 102, "symmetry": "A", "area_percent_of_strongest": 3, "kinetic_energy_and_motion": "Nb 72%, Ca 18%"}, {"frequency_cm-1": 107, "symmetry": "A", "area_percent_of_strongest": 10, "kinetic_energy_and_motion": "Ca 54%, Nb 34%"}, {"frequency_cm-1": 111, "symmetry": "B", "area_percent_of_strongest": 3, "kinetic_energy_and_motion": "Nb 52%, O 32%, Ca 16%"}, {"frequency_cm-1": 119, "symmetry": "A", "area_percent_of_strongest": 10, "kinetic_energy_and_motion": "Nb 40%, Ca 37%, O 23%"}, {"frequency_cm-1": 120, "symmetry": "B", "area_percent_of_strongest": "<1", "kinetic_energy_and_motion": "Ca 43%, Nb 31%, O 26%"}, {"frequency_cm-1": 132, "symmetry": "B", "area_percent_of_strongest": 1, "kinetic_energy_and_motion": "O 35%, Nb 35%, Ca 30%"}, {"frequency_cm-1": 134, "symmetry": "A", "area_percent_of_strongest": 11, "kinetic_energy_and_motion": "Nb 45%, Ca 30%, O 26%"}, {"frequency_cm-1": 137, "symmetry": "A", "area_percent_of_strongest": "<1", "kinetic_energy_and_motion": "Nb 68%, O 24%"}, {"frequency_cm-1": 139, "symmetry": "B", "area_percent_of_strongest": 3, "kinetic_energy_and_motion": "Nb 48%, Ca 36%, O 16%"}, {"frequency_cm-1": 145, "symmetry": "A", "area_percent_of_strongest": 8, "kinetic_energy_and_motion": "Nb 44%, Ca 29%, O 27%"}, {"frequency_cm-1": 145, "symmetry": "B", "area_percent_of_strongest": 3, "kinetic_energy_and_motion": "Nb 48%, O 32%, Ca 20%"}, {"frequency_cm-1": 150, "symmetry": "A", "area_percent_of_strongest": 8, "kinetic_energy_and_motion": "O 51%, Ca 26%, Nb 23%"}, {"frequency_cm-1": 156, "symmetry": "B", "area_percent_of_strongest": 7, "kinetic_energy_and_motion": "Nb 49%, O 26%, Ca 25%"}, {"frequency_cm-1": 156, "symmetry": "A", "area_percent_of_strongest": 17, "kinetic_energy_and_motion": "O 39%, Nb 34%, Ca 28%"}, {"frequency_cm-1": 158, "symmetry": "A", "area_percent_of_strongest": 17, "kinetic_energy_and_motion": "Ca 43%, Nb 30%, O 26%"}, {"frequency_cm-1": 162, "symmetry": "B", "area_percent_of_strongest": 4, "kinetic_energy_and_motion": "Ca 60%, O 31%"}, {"frequency_cm-1": 164, "symmetry": "A", "area_percent_of_strongest": 7, "kinetic_energy_and_motion": "Ca 54%, Nb 25%, O 21%"}, {"frequency_cm-1": 169, "symmetry": "A", "area_percent_of_strongest": "<1", "kinetic_energy_and_motion": "Ca 59%, O 23%, Nb 18%"}, {"frequency_cm-1": 171, "symmetry": "B", "area_percent_of_strongest": 4, "kinetic_energy_and_motion": "Ca 59%, O 28%"}, {"frequency_cm-1": 178, "symmetry": "B", "area_percent_of_strongest": 3, "kinetic_energy_and_motion": "Ca 57%, Nb 27%, O 16%"}, {"frequency_cm-1": 181, "symmetry": "A", "area_percent_of_strongest": 7, "kinetic_energy_and_motion": "Ca 41%, O 39%, Nb 20%"}, {"frequency_cm-1": 182, "symmetry": "B", "area_percent_of_strongest": 8, "kinetic_energy_and_motion": "Ca 59%, O 30%"}, {"frequency_cm-1": 185, "symmetry": "B", "area_percent_of_strongest": 6, "kinetic_energy_and_motion": "O 52%, Ca 36%"}, {"frequency_cm-1": 191, "symmetry": "A", "area_percent_of_strongest": 19, "kinetic_energy_and_motion": "Ca 59%, O 37%"}, {"frequency_cm-1": 194, "symmetry": "A", "area_percent_of_strongest": 6, "kinetic_energy_and_motion": "Ca 65%, O 25%"}, {"frequency_cm-1": 197, "symmetry": "A", "area_percent_of_strongest": 4, "kinetic_energy_and_motion": "Ca 49%, O 28%, Nb 24%"}, {"frequency_cm-1": 198, "symmetry": "A", "area_percent_of_strongest": 4, "kinetic_energy_and_motion": "O 45%, Ca 44%"}, {"frequency_cm-1": 198, "symmetry": "B", "area_percent_of_strongest": 2, "kinetic_energy_and_motion": "Ca 49%, O 36%, Nb 15%"}, {"frequency_cm-1": 208, "symmetry": "B", "area_percent_of_strongest": 3, "kinetic_energy_and_motion": "O 59%, Nb 26%"}, {"frequency_cm-1": 208, "symmetry": "B", "area_percent_of_strongest": 2, "kinetic_energy_and_motion": "O 58%, Ca 29%"}, {"frequency_cm-1": 209, "symmetry": "A", "area_percent_of_strongest": 5, "kinetic_energy_and_motion": "O 59%, Ca 29%"}, {"frequency_cm-1": 213, "symmetry": "B", "area_percent_of_strongest": 2, "kinetic_energy_and_motion": "Ca 60%, O 29%"}, {"frequency_cm-1": 217, "symmetry": "A", "area_percent_of_strongest": 7, "kinetic_energy_and_motion": "O 68%, Nb 16%, Ca 16%"}, {"frequency_cm-1": 221, "symmetry": "B", "area_percent_of_strongest": 1, "kinetic_energy_and_motion": "Ca 58%, O 34%"}, {"frequency_cm-1": 224, "symmetry": "B", "area_percent_of_strongest": 3, "kinetic_energy_and_motion": "O 61%, Ca 34%"}, {"frequency_cm-1": 224, "symmetry": "A", "area_percent_of_strongest": 11, "kinetic_energy_and_motion": "O 59%, Ca 33%"}, {"frequency_cm-1": 228, "symmetry": "A", "area_percent_of_strongest": 8, "kinetic_energy_and_motion": "O 71%, Ca 15%"}, {"frequency_cm-1": 234, "symmetry": "A", "area_percent_of_strongest": 9, "kinetic_energy_and_motion": "O 69%, Ca 23%"}, {"frequency_cm-1": 234, "symmetry": "B", "area_percent_of_strongest": 6, "kinetic_energy_and_motion": "Ca 51%, O 36%"}, {"frequency_cm-1": 236, "symmetry": "B", "area_percent_of_strongest": 4, "kinetic_energy_and_motion": "O 46%, Ca 38%, Nb 16%"}, {"frequency_cm-1": 240, "symmetry": "A", "area_percent_of_strongest": 21, "kinetic_energy_and_motion": "O 55%, Ca 34%"}, {"frequency_cm-1": 244, "symmetry": "B", "area_percent_of_strongest": 6, "kinetic_energy_and_motion": "O 57%, Ca 23%, Nb 20%"}, {"frequency_cm-1": 248, "symmetry": "A", "area_percent_of_strongest": 12, "kinetic_energy_and_motion": "Ca 52%, O 43%"}, {"frequency_cm-1": 249, "symmetry": "B", "area_percent_of_strongest": 5, "kinetic_energy_and_motion": "O 56%, Ca 28%, Nb 15%"}, {"frequency_cm-1": 253, "symmetry": "A", "area_percent_of_strongest": 22, "kinetic_energy_and_motion": "O 63%, Ca 23%"}, {"frequency_cm-1": 255, "symmetry": "B", "area_percent_of_strongest": 6, "kinetic_energy_and_motion": "O 67%, Ca 24%"}, {"frequency_cm-1": 258, "symmetry": "B", "area_percent_of_strongest": 5, "kinetic_energy_and_motion": "O 58%, Ca 27%, Nb 15%"}, {"frequency_cm-1": 259, "symmetry": "A", "area_percent_of_strongest": 9, "kinetic_energy_and_motion": "O 76%, Ca 15%"}, {"frequency_cm-1": 264, "symmetry": "A", "area_percent_of_strongest": 3, "kinetic_energy_and_motion": "O 48%, Ca 42%"}, {"frequency_cm-1": 265, "symmetry": "A", "area_percent_of_strongest": 11, "kinetic_energy_and_motion": "O 50%, Ca 37%"}, {"frequency_cm-1": 267, "symmetry": "B", "area_percent_of_strongest": 3, "kinetic_energy_and_motion": "O 61%, Ca 20%, Nb 19%"}, {"frequency_cm-1": 272, "symmetry": "A", "area_percent_of_strongest": 7, "kinetic_energy_and_motion": "O 73%, Ca 17%"}, {"frequency_cm-1": 276, "symmetry": "A", "area_percent_of_strongest": 3, "kinetic_energy_and_motion": "O 65%, Ca 20%, Nb 16%"}, {"frequency_cm-1": 276, "symmetry": "B", "area_percent_of_strongest": 3, "kinetic_energy_and_motion": "O 61%, Ca 22%, Nb 16%"}, {"frequency_cm-1": 280, "symmetry": "B", "area_percent_of_strongest": 5, "kinetic_energy_and_motion": "O 71%"}, {"frequency_cm-1": 288, "symmetry": "A", "area_percent_of_strongest": 5, "kinetic_energy_and_motion": "O 72%, Ca 17%"}, {"frequency_cm-1": 289, "symmetry": "B", "area_percent_of_strongest": 9, "kinetic_energy_and_motion": "O 71%, Nb 15%"}, {"frequency_cm-1": 291, "symmetry": "A", "area_percent_of_strongest": 1, "kinetic_energy_and_motion": "O 55%, Nb 25%, Ca 20%"}, {"frequency_cm-1": 293, "symmetry": "B", "area_percent_of_strongest": 3, "kinetic_energy_and_motion": "O 77%"}, {"frequency_cm-1": 294, "symmetry": "A", "area_percent_of_strongest": 6, "kinetic_energy_and_motion": "O 83%"}, {"frequency_cm-1": 304, "symmetry": "B", "area_percent_of_strongest": 5, "kinetic_energy_and_motion": "O 86%"}, {"frequency_cm-1": 310, "symmetry": "A", "area_percent_of_strongest": 10, "kinetic_energy_and_motion": "O 75%, Ca 16%"}, {"frequency_cm-1": 313, "symmetry": "B", "area_percent_of_strongest": 15, "kinetic_energy_and_motion": "O 75%, Nb 20%"}, {"frequency_cm-1": 316, "symmetry": "A", "area_percent_of_strongest": 14, "kinetic_energy_and_motion": "O 71%, Ca 17%"}, {"frequency_cm-1": 321, "symmetry": "B", "area_percent_of_strongest": 4, "kinetic_energy_and_motion": "O 68%, Ca 17%, Nb 15%"}, {"frequency_cm-1": 328, "symmetry": "B", "area_percent_of_strongest": "<1", "kinetic_energy_and_motion": "O 61%, Ca 20%, Nb 20%"}, {"frequency_cm-1": 334, "symmetry": "B", "area_percent_of_strongest": 3, "kinetic_energy_and_motion": "O 75%, Nb 17%"}, {"frequency_cm-1": 336, "symmetry": "A", "area_percent_of_strongest": 2, "kinetic_energy_and_motion": "O 82%, Nb 15%"}, {"frequency_cm-1": 344, "symmetry": "A", "area_percent_of_strongest": 16, "kinetic_energy_and_motion": "O 83%"}, {"frequency_cm-1": 348, "symmetry": "A", "area_percent_of_strongest": 17, "kinetic_energy_and_motion": "O 91%"}, {"frequency_cm-1": 355, "symmetry": "A", "area_percent_of_strongest": 2, "kinetic_energy_and_motion": "O 76%"}, {"frequency_cm-1": 355, "symmetry": "B", "area_percent_of_strongest": 6, "kinetic_energy_and_motion": "O 82%"}, {"frequency_cm-1": 359, "symmetry": "B", "area_percent_of_strongest": 2, "kinetic_energy_and_motion": "O 79%, Nb 19%"}, {"frequency_cm-1": 365, "symmetry": "A", "area_percent_of_strongest": 3, "kinetic_energy_and_motion": "O 75%, Nb 22%"}, {"frequency_cm-1": 368, "symmetry": "B", "area_percent_of_strongest": "<1", "kinetic_energy_and_motion": "O 77%, Nb 16%"}, {"frequency_cm-1": 375, "symmetry": "B", "area_percent_of_strongest": 1, "kinetic_energy_and_motion": "O 79%"}, {"frequency_cm-1": 380, "symmetry": "A", "area_percent_of_strongest": 2, "kinetic_energy_and_motion": "O 50%, Nb 48%"}, {"frequency_cm-1": 383, "symmetry": "B", "area_percent_of_strongest": 2, "kinetic_energy_and_motion": "O 80%, Nb 15%"}, {"frequency_cm-1": 384, "symmetry": "A", "area_percent_of_strongest": 7, "kinetic_energy_and_motion": "O 80%, Nb 18%"}, {"frequency_cm-1": 389, "symmetry": "A", "area_percent_of_strongest": 1, "kinetic_energy_and_motion": "O 82%"}, {"frequency_cm-1": 395, "symmetry": "B", "area_percent_of_strongest": 2, "kinetic_energy_and_motion": "O 75%, Nb 19%"}, {"frequency_cm-1": 407, "symmetry": "B", "area_percent_of_strongest": 2, "kinetic_energy_and_motion": "O 89%"}, {"frequency_cm-1": 407, "symmetry": "A", "area_percent_of_strongest": 4, "kinetic_energy_and_motion": "O 82%, Nb 16%"}, {"frequency_cm-1": 409, "symmetry": "A", "area_percent_of_strongest": 1, "kinetic_energy_and_motion": "O 93%"}, {"frequency_cm-1": 429, "symmetry": "A", "area_percent_of_strongest": 1, "kinetic_energy_and_motion": "O 81%, Nb 16%"}, {"frequency_cm-1": 430, "symmetry": "B", "area_percent_of_strongest": 1, "kinetic_energy_and_motion": "O 93%"}, {"frequency_cm-1": 439, "symmetry": "B", "area_percent_of_strongest": "<1", "kinetic_energy_and_motion": "O 80%, Nb 18%"}, {"frequency_cm-1": 445, "symmetry": "A", "area_percent_of_strongest": 4, "kinetic_energy_and_motion": "O 92%"}, {"frequency_cm-1": 453, "symmetry": "B", "area_percent_of_strongest": 3, "kinetic_energy_and_motion": "O 89%"}, {"frequency_cm-1": 454, "symmetry": "B", "area_percent_of_strongest": 3, "kinetic_energy_and_motion": "O 80%, Nb 17%"}, {"frequency_cm-1": 457, "symmetry": "A", "area_percent_of_strongest": 5, "kinetic_energy_and_motion": "O 81%, Nb 17%"}, {"frequency_cm-1": 459, "symmetry": "A", "area_percent_of_strongest": 5, "kinetic_energy_and_motion": "O 80%, Nb 18%"}, {"frequency_cm-1": 475, "symmetry": "B", "area_percent_of_strongest": 5, "kinetic_energy_and_motion": "O 93%"}, {"frequency_cm-1": 490, "symmetry": "B", "area_percent_of_strongest": "<1", "kinetic_energy_and_motion": "O 91%; stretches Nb–O"}, {"frequency_cm-1": 494, "symmetry": "A", "area_percent_of_strongest": 5, "kinetic_energy_and_motion": "O 89%"}, {"frequency_cm-1": 498, "symmetry": "B", "area_percent_of_strongest": "<1", "kinetic_energy_and_motion": "O 86%"}, {"frequency_cm-1": 502, "symmetry": "A", "area_percent_of_strongest": 2, "kinetic_energy_and_motion": "O 97%; stretches Nb–O"}, {"frequency_cm-1": 505, "symmetry": "B", "area_percent_of_strongest": 1, "kinetic_energy_and_motion": "O 77%, Nb 22%"}, {"frequency_cm-1": 527, "symmetry": "B", "area_percent_of_strongest": "<1", "kinetic_energy_and_motion": "O 99%; stretches Nb–O"}, {"frequency_cm-1": 536, "symmetry": "A", "area_percent_of_strongest": 4, "kinetic_energy_and_motion": "O 98%; stretches Nb–O"}, {"frequency_cm-1": 540, "symmetry": "B", "area_percent_of_strongest": 9, "kinetic_energy_and_motion": "O 99%; stretches Nb–O"}, {"frequency_cm-1": 542, "symmetry": "A", "area_percent_of_strongest": 11, "kinetic_energy_and_motion": "O 98%; stretches Nb–O"}, {"frequency_cm-1": 553, "symmetry": "B", "area_percent_of_strongest": 4, "kinetic_energy_and_motion": "O 91%; stretches Nb–O"}, {"frequency_cm-1": 556, "symmetry": "A", "area_percent_of_strongest": 2, "kinetic_energy_and_motion": "O 97%; stretches Nb–O"}, {"frequency_cm-1": 560, "symmetry": "B", "area_percent_of_strongest": 5, "kinetic_energy_and_motion": "O 99%; stretches Nb–O"}, {"frequency_cm-1": 575, "symmetry": "A", "area_percent_of_strongest": 45, "kinetic_energy_and_motion": "O 94%; stretches Nb–O"}, {"frequency_cm-1": 605, "symmetry": "A", "area_percent_of_strongest": 29, "kinetic_energy_and_motion": "O 91%; stretches Nb–O"}, {"frequency_cm-1": 642, "symmetry": "B", "area_percent_of_strongest": 5, "kinetic_energy_and_motion": "O 88%; stretches Nb–O"}, {"frequency_cm-1": 643, "symmetry": "A", "area_percent_of_strongest": 3, "kinetic_energy_and_motion": "O 88%; stretches Nb–O"}, {"frequency_cm-1": 659, "symmetry": "B", "area_percent_of_strongest": 12, "kinetic_energy_and_motion": "O 87%; stretches Nb–O"}, {"frequency_cm-1": 675, "symmetry": "A", "area_percent_of_strongest": 2, "kinetic_energy_and_motion": "O 86%; stretches Nb–O"}, {"frequency_cm-1": 680, "symmetry": "B", "area_percent_of_strongest": 5, "kinetic_energy_and_motion": "O 87%; stretches Nb–O"}, {"frequency_cm-1": 685, "symmetry": "A", "area_percent_of_strongest": 1, "kinetic_energy_and_motion": "O 86%; stretches Nb–O"}, {"frequency_cm-1": 705, "symmetry": "B", "area_percent_of_strongest": "<1", "kinetic_energy_and_motion": "O 85%; stretches Nb–O"}, {"frequency_cm-1": 721, "symmetry": "A", "area_percent_of_strongest": 1, "kinetic_energy_and_motion": "O 88%; stretches Nb–O"}, {"frequency_cm-1": 741, "symmetry": "B", "area_percent_of_strongest": 8, "kinetic_energy_and_motion": "O 87%; stretches Nb–O"}, {"frequency_cm-1": 792, "symmetry": "B", "area_percent_of_strongest": 6, "kinetic_energy_and_motion": "O 95%; stretches Nb–O"}, {"frequency_cm-1": 832, "symmetry": "A", "area_percent_of_strongest": 18, "kinetic_energy_and_motion": "O 94%; stretches Nb–O"}, {"frequency_cm-1": 837, "symmetry": "A", "area_percent_of_strongest": 63, "kinetic_energy_and_motion": "O 91%; stretches Nb–O"}, {"frequency_cm-1": 838, "symmetry": "B", "area_percent_of_strongest": 24, "kinetic_energy_and_motion": "O 98%; stretches Nb–O"}, {"frequency_cm-1": 856, "symmetry": "A", "area_percent_of_strongest": 28, "kinetic_energy_and_motion": "O 93%; stretches Nb–O"}, {"frequency_cm-1": 858, "symmetry": "B", "area_percent_of_strongest": 7, "kinetic_energy_and_motion": "O 94%; stretches Nb–O"}, {"frequency_cm-1": 874, "symmetry": "B", "area_percent_of_strongest": 7, "kinetic_energy_and_motion": "O 96%; stretches Nb–O"}, {"frequency_cm-1": 874, "symmetry": "A", "area_percent_of_strongest": 32, "kinetic_energy_and_motion": "O 95%; stretches Nb–O"}], "optical_modes_by_where_symmetry_allows_them": {"Raman and infrared": "65A + 64B"}, "mean_electronic_permittivity": 4.47}, "structure": {"cell": {"a": 7.677, "b": 5.484, "c": 13.432, "beta": 98.31}, "sites": [["Ca", "2a", 0.1398, 0, 0.0661], ["Ca", "2a", 0.23, 0.4196, 0.4144], ["Ca", "2a", 0.2829, 0.9034, 0.6233], ["Ca", "2a", 0.3581, 0.4278, 0.8982], ["Nb", "2a", 0.0323, 0.4177, 0.616], ["Nb", "2a", 0.0784, 0.9368, 0.823], ["Nb", "2a", 0.4119, 0.4411, 0.1742], ["Nb", "2a", 0.4739, 0.9171, 0.382], ["O", "2a", 0.0163, 0.0981, 0.6807], ["O", "2a", 0.05, 0.6866, 0.52], ["O", "2a", 0.0731, 0.206, 0.9047], ["O", "2a", 0.1171, 0.611, 0.7244], ["O", "2a", 0.1358, 0.716, 0.9269], ["O", "2a", 0.1729, 0.3327, 0.1941], ["O", "2a", 0.2225, 0.9837, 0.3899], ["O", "2a", 0.2716, 0.3151, 0.5873], ["O", "2a", 0.3269, 0.0067, 0.8022], ["O", "2a", 0.3664, 0.7328, 0.1149], ["O", "2a", 0.4128, 0.2374, 0.0617], ["O", "2a", 0.4277, 0.5947, 0.3215], ["O", "2a", 0.4608, 0.6849, 0.5213], ["O", "2a", 0.4964, 0.608, 0.7274]], "relaxed_in": "r²SCAN", "starting_structure": "a calculated one from the Materials Project"}, "ground_state": {"method": "r²SCAN", "program": "dft", "energy_above_hull_meV_per_atom": 0, "magnetic_order": "none"}, "notes_on_the_results": {"notes": ["In the vibration at 75 cm⁻¹, with the largest move of an atom taken as 0.1 Å, the first-order changes of length include −0.01 to +0.03 Å for Nb–O (1.80 to 2.14 Å long, and changing most at 2.14) and −0.06 to +0.06 Å for Ca–O (2.30 to 2.75 Å long, and changing most at 2.64).", "Polar modes are given at their transverse frequencies, with only the Raman area that is scattered within about 15 cm⁻¹ of those. Their longitudinal and oblique waves scatter at other frequencies, up to 889 cm⁻¹, and are left out of the lines, the total and the shares."]}, "run_times": {"this_property": ["r²SCAN DFPT Γ-point phonons, permittivity and Born charges with their ground state (44 atoms, 18 k-points, further k-points of its own for the field's response): 5.0 min on 16 vCPUs (AMD EPYC).", "r²SCAN DFPT Raman tensors and χ⁽²⁾ with their ground state (44 atoms, 12 k-points, 24-point k-mesh for the density and further k-points of its own for the field's response): 7.3 min on 16 vCPUs (AMD EPYC).", "Together these used 3.3 vCPU-hours."]}}